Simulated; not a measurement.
{"series": "Crystals of M(C15H27Si)(C6H10) (C15H27Si is Cc1c(C)c([Si](C)(C)C(C)(C)C)[c-](C)c1C; C6H10 is C=C(C)C(=C)C)", "what_changes": "the metal M, or the crystal's form", "about": "These values are gathered from the members' own records, and the series may have further members that aren't given here. A pair of members is compared in the methods that have both. The methods disagree on it if two put it in opposite orders, each by more than any stated margin, and it's otherwise too close to tell if one is within that margin. Signs are counted likewise. A percentage is null where the mean size is within the margin. Agreement between methods doesn't show that they're right.", "quantities": [{"quantity": "the static energy of sublimation, in kJ/mol", "methods_and_checks": ["Plane-wave PAW DFT in VASP 6.6.1, at 520 eV, without spin–orbit coupling. rev-vdW-DF2 relaxed the crystal, with its cell and in its starting symmetry unless a mode at Γ proved clearly unstable, and the free molecule. r²SCAN-D4, r²SCAN+rVV10 and, in all but the dearest crystals, PBE0-D4 are single points on those structures. The compound is taken to stay this crystal and to evaporate whole: melting, other crystal forms, the loss of a ligand and decomposition weren't calculated, so a value doesn't show that it can be sublimed. In a check against measurements, rev-vdW-DF2 met our marks for enthalpies and temperatures, but missed our mark for changes between like compounds. They're mostly halides, carbonyls, cyclopentadienyls and β-diketonates, with no amide or alkoxide. Some vibrations, single points and gases' shapes were redone after its first scores. On 69 measured crystals the enthalpy's mean error was 13% in rev-vdW-DF2, 13% in r²SCAN-D4, 19% in r²SCAN+rVV10 and 11% in PBE0-D4, with biases of +8%, +3%, +17% and +3%. Part of that is the measurements', as two of one compound differ by 13% on average, in the 39 that have several. In rev-vdW-DF2 the change between 92 like pairs was off by 14 kJ/mol (81% of its mean size), with the right sign in 40 of the 53 changes of 10 kJ/mol or more. On 29, the kelvins at which a measured pressure is reached were off by 8%, 12%, 8% and 12%, in that order of methods, and the pressures by a mean 1.0, 1.6, 1.0 and 1.7 powers of ten. For the 16 metal-organics, hypothetical packings included, log10 of the calculated pressure over the measured one averaged +1.2, +1.9, +0.1 and +2.4, and 9 M(acac)3's entropies of sublimation were 12 to 20% too high, which r²SCAN+rVV10's high enthalpies offset. Hypothetical packings were off by 24% in 25 enthalpies and 15% in 6 temperatures, in rev-vdW-DF2. The worst temperature, ZrBr4's, was off by -44%."], "members": [{"member": "Co(C15H27Si)(C6H10) in P-1, hypothetical, packed as its analogue in COD 4066349", "rev-vdW-DF2": 125.4, "r²SCAN-D4": 111.2, "r²SCAN+rVV10": 130.6, "PBE0-D4": 103.8}, {"member": "Rh(C15H27Si)(C6H10) in P-1, COD 4066349", "rev-vdW-DF2": 126.2, "r²SCAN-D4": 113.7, "r²SCAN+rVV10": 131.5, "PBE0-D4": 107.2}, {"member": "Ir(C15H27Si)(C6H10) in P-1, hypothetical, packed as its analogue in COD 4066349", "rev-vdW-DF2": 126.8, "r²SCAN-D4": 113.9, "r²SCAN+rVV10": 132.1, "PBE0-D4": 107.8}], "agreement": {"margin": 2.0, "all methods": {"on_each_member's_sign": {"agree": 3, "disagree": 0}, "on_each_pair's_order": {"agree": 0, "disagree": 0, "too_close_to_tell": 3}}, "r²SCAN-D4 against rev-vdW-DF2": {"on_each_member's_sign": {"agree": 3, "disagree": 0}, "on_each_pair's_order": {"agree": 0, "disagree": 0, "too_close_to_tell": 3}, "mean_difference": -13.2, "mean_absolute_difference_as_percent_of_the_mean_size": 10.5, "mean_absolute_difference_in_changes_between_members_as_percent_of_their_mean_size": null}, "r²SCAN+rVV10 against rev-vdW-DF2": {"on_each_member's_sign": {"agree": 3, "disagree": 0}, "on_each_pair's_order": {"agree": 0, "disagree": 0, "too_close_to_tell": 3}, "mean_difference": 5.27, "mean_absolute_difference_as_percent_of_the_mean_size": 4.2, "mean_absolute_difference_in_changes_between_members_as_percent_of_their_mean_size": null}, "PBE0-D4 against rev-vdW-DF2": {"on_each_member's_sign": {"agree": 3, "disagree": 0}, "on_each_pair's_order": {"agree": 0, "disagree": 0, "too_close_to_tell": 3}, "mean_difference": -19.9, "mean_absolute_difference_as_percent_of_the_mean_size": 15.8, "mean_absolute_difference_in_changes_between_members_as_percent_of_their_mean_size": null}}}]}